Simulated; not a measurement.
{"formula": "C32H30N6O6V2", "space_group": "P-1", "property": "refractive index and optical absorption", "method": {"name": "r²SCAN+rVV10 by independent particles, moved to HSE06's gap, without excitons, local fields, phonons or spin–orbit coupling", "program": "dft", "known_error": "In our tests on three crystals of molecules or rare-gas atoms the refractive index was 6 to 9% too high, partly because their relaxed cells are denser than the measured ones."}, "notes": ["The onsets rest on HSE06's gap, which is too narrow in such crystals, and leave out excitons, which lower a real edge and so take back much of that error, or reverse it. In our two tests, that gap lay 0.3 and 0.4 eV above the measured edge of absorption.", "Coordinates of k are in the reciprocal axes of the conventional cell.", "The remaining notes are on the crystal's structure and ground state.", "In a crystal of molecules, the gap in r²SCAN+rVV10 was typically 35 to 45% narrower than by G₀W₀ in our tests."], "caution": "Some of these results are doubtful; see the notes after them.", "values": {"refractive_index_at_long_wavelengths": 1.86, "electronic_permittivity": 3.45, "refractive_index_at_589_nm": 1.93, "refractive_index_at_589_nm_by_polarisation": {"at 57° from c": 1.79, "at 31° from a": 1.87, "at 25° from b": 2.1}, "birefringence_at_long_wavelengths": 0.261, "birefringence_at_589_nm": 0.31, "abbe_number": 13, "onset_of_direct_absorption_at_1_per_μm_eV": 2.94, "onset_above_band_gap_eV": 0.06, "onset_of_direct_absorption_at_10_per_μm_eV": 2.96, "direct_absorption_at_589_nm_per_μm": 0, "efficiency_of_an_ideal_solar_cell_0.5_μm_thick_by_direct_absorption_percent": 4.0}, "structure": {"cell": {"a": 6.494, "b": 9.997, "c": 11.687, "alpha": 98.42, "beta": 101.59, "gamma": 101.95}, "sites": [["N", "2i", 0.1273, 0.2505, 0.0686], ["N", "2i", 0.2397, 0.1077, 0.2458], ["N", "2i", 0.2803, 0.3884, 0.2994], ["H", "2i", 0.0411, 0.6106, 0.9898], ["H", "2i", 0.0141, 0.9183, 0.2069], ["H", "2i", 0.1764, 0.8142, 0.4433], ["H", "2i", 0.1432, 0.551, 0.2692], ["H", "2i", 0.1735, 0.344, 0.5654], ["H", "2i", 0.1966, 0.4605, 0.8723], ["H", "2i", 0.1795, 0.9817, 0.0773], ["H", "2i", 0.2003, 0.6001, 0.5818], ["H", "2i", 0.273, 0.9138, 0.2895], ["H", "2i", 0.3992, 0.175, 0.425], ["H", "2i", 0.423, 0.8384, 0.67], ["H", "2i", 0.4594, 0.0517, 0.1439], ["H", "2i", 0.4374, 0.8287, 0.0083], ["H", "2i", 0.5077, 0.3512, 0.8659], ["H", "2i", 0.4931, 0.7341, 0.3564], ["V", "2i", 0.037, 0.7805, 0.7906], ["C", "2i", 0.0248, 0.8995, 0.5727], ["C", "2i", 0.0753, 0.9933, 0.3943], ["C", "2i", 0.0936, 0.3441, 1], ["C", "2i", 0.0986, 0.897, 0.4677], ["C", "2i", 0.1504, 0.9754, 0.2808], ["C", "2i", 0.2242, 0.3813, 0.9241], ["C", "2i", 0.2889, 0.1878, 0.062], ["C", "2i", 0.2941, 0.5247, 0.305], ["C", "2i", 0.2995, 0.0745, 0.1314], ["C", "2i", 0.3269, 0.4193, 0.604], ["C", "2i", 0.3411, 0.5604, 0.611], ["C", "2i", 0.398, 0.3203, 0.9212], ["C", "2i", 0.43, 0.2216, 0.9899], ["C", "2i", 0.4283, 0.1932, 0.3387], ["C", "2i", 0.4582, 0.3463, 0.3406], ["C", "2i", 0.4871, 0.6244, 0.3533], ["O", "2i", 0.0467, 0.7976, 0.6327], ["O", "2i", 0.1561, 0.6549, 0.8126], ["O", "2i", 0.1993, 0.9266, 0.8688]], "relaxed_in": "r²SCAN+rVV10", "starting_structure": "a measured one from the Crystallography Open Database"}, "ground_state": {"method": "r²SCAN+rVV10", "program": "dft", "energy_above_hull_meV_per_atom": 196, "magnetic_order": "none"}, "notes_on_the_results": {"notes": ["Every transition is moved up by 0.79 eV, which makes the least direct gap 2.94 eV, as in HSE06. The band gap in HSE06 is 2.88 eV, and without phonons nothing is absorbed between the two.", "The transition across r²SCAN+rVV10's least direct gap, at the zone-boundary point k = (0, 0.5, −0.5), is weak: its Kane energy 2|p|²/m is 0.10 eV, as a mean over polarisations. The first transition at that point whose mean Kane energy is 1 eV or more lies 2.36 eV higher. But absorption is strong just above that gap, so the transition across the least direct gap doesn't describe the edge.", "Some polarisation reaches 1 per μm at 2.94 eV, but from 3.18 to 3.37 eV none does, and only at 3.85 eV do they all. The first polarisation lies at 29° from c and the last at 44° from b, 85° apart. In between, the strongest absorption falls back to 0.00 per μm, at 3.28 eV.", "Up to 10 eV, the mean ε₂, smoothed by 0.1 eV, has 5 peaks, of which the lowest in energy and the most prominent are 0.68 at 3.9 eV, 1.1 at 4.4 eV, 4.4 at 5.8 eV and 1.8 at 8.7 eV.", "Sunlight (AM1.5G) offers 2.6 mA/cm² above the band gap of 2.88 eV, of which a film 500 nm thick on a mirror, with no reflection at its front, absorbs 1.7 by direct transitions. With only the radiative loss of a perfect absorber with that gap, a film's efficiency would be 4.0%.", "A weaker band lies below the main absorption, and the onset at 1 per μm may be either's."]}, "run_times": {"this_property": ["HSE06 single point with band energies (76 atoms, 12 k-points, bands at 4 k-points): 58 s on 32 vCPUs (Intel Xeon).", "r²SCAN+rVV10 single point with independent-particle optics (76 atoms, 24 k-points, 12-point k-mesh for the optics, 312 bands, k·p interpolation between the k-points): 1.8 min on 16 vCPUs (Intel Xeon).", "r²SCAN+rVV10 single point with independent-particle optics (76 atoms, 24 k-points, 1 k-point for the optics, 107 empty bands): 62 s on 16 vCPUs (Intel Xeon).", "Together these used 76 vCPU-minutes."]}}